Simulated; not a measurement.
{"formula": "DyFe4Ge2", "space_group": "P4_2/mnm", "property": "Bader charges", "method": {"name": "r²SCAN, with Bader's analysis of the density", "program": "our DFT code", "known_error": "In our tests on ten compounds of lanthanides with 4f in the core, our DFT code's charge on the lanthanide was 0.03 to 0.08 e higher than VASP's, and no other element's differed by more."}, "notes": ["A Bader charge is not an oxidation state: in a salt it's usually smaller, and in an alloy it also counts how the atoms share the space.", "Our own script averages the atoms' charges, and gives any maximum of the density on a bond between two like atoms of a non-metal or metalloid to those atoms.", "Electrons between the atoms, as in an electride, count as an atom's unless the density has a maximum there.", "The remaining notes are on the crystal's structure and ground state.", "Dy is calculated as trivalent, with its 4f electrons held in the core, so their moment and levels are left out. Its PAW file is pslibrary's, regenerated with an added f projector that was set by agreement with VASP.", "r²SCAN puts the magnetic metals Cr, Fe and Co too low in energy beside many of their compounds, so one that has been made can seem unstable, most of all where that element is among its competing phases.", "r²SCAN can give a metal moments that are too large, or that the real one lacks, and can choose the wrong order."], "caution": "The crystal's structure or ground state is in some doubt; see the notes after the results.", "values": {"mean_charges_e": {"Dy": 1.53, "Fe": 0.07, "Ge": -0.9}, "mean_basin_volumes_Å3": {"Dy": 16.4, "Fe": 13.1, "Ge": 18.6}}, "structure": {"cell": {"a": 7.714, "c": 3.558}, "sites": [["Dy", "2a", 0, 0, 0], ["Fe", "8i", 0.1518, 0.5776, 0], ["Ge", "4f", 0.283, 0.283, 0]], "relaxed_in": "r²SCAN", "starting_structure": "a calculated one from the Materials Project"}, "ground_state": {"method": "r²SCAN", "program": "our DFT code", "energy_above_hull_meV_per_atom": 67, "magnetic_order_without_4f_moments": "ferromagnetic"}, "notes_on_the_results": {"notes": ["The remaining notes are on the crystal's structure and ground state.", "Another structure of this formula, one built by analogy with a form of ErFe₄Ge₂, in space group Pnnm, lies 28 meV per atom below the crystal."]}, "run_times": {"this_property": ["Our DFT code, r²SCAN single point with Bader charges (14 atoms, 448 k-points, spin-polarised): 67 s on 16 vCPUs (AMD EPYC)."]}}